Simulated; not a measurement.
{"formula": "CrMnAlB2", "space_group": "Amm2", "property": "altermagnetism and spin splitting", "method": {"name": "r²SCAN", "program": "dft", "known_error": "Its classing of a given order agreed with a second analysis for all 137 antiferromagnets in our tests, so it is as sure as the calculated order and structure."}, "notes": ["The remaining notes are on the crystal's structure and ground state.", "r²SCAN puts the magnetic metals Cr, Fe and Co too low in energy beside many of their compounds, so one that has been made can seem unstable, most of all where that element is among its competing phases.", "r²SCAN can give a metal moments that are too large, or that the real one lacks, and can choose the wrong order."], "caution": "The crystal's structure or ground state is in some doubt; see the notes after the results.", "values": {"is_altermagnet": false, "largest_spin_moment_within_a_sphere_μB": 1.96}, "structure": {"cell": {"a": 2.948, "b": 2.906, "c": 10.958}, "sites": [["Cr", "2a", 0, 0, 0], ["Mn", "2a", 0, 0, 0.2963], ["Al", "2b", 0.5, 0, 0.6484], ["B", "2b", 0.5, 0, 0.444], ["B", "2b", 0.5, 0, 0.855]], "relaxed_in": "r²SCAN", "starting_structure": "a calculated one from the Open Quantum Materials Database"}, "ground_state": {"method": "r²SCAN", "program": "dft", "energy_above_hull_meV_per_atom": 7, "magnetic_order": "antiferromagnetic"}, "notes_on_the_results": {"notes": ["In the calculated order, spins are opposed in half of the Cr–Mn pairs at 2.66 Å and in all of the Cr–Cr pairs at 2.91 Å. The real crystal's pattern can be another.", "It isn't an altermagnet, since a translation takes one spin's atoms to the other's, which makes the two spins' bands the same at every k-point. None of the orders that were searched is one.", "The remaining notes are on the crystal's structure and ground state.", "In its magnetic order, a distortion strains the crystal by up to 0.2% and shifts atoms by up to 0.01 Å, which is averaged out in the structure that is given."]}}